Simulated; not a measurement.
{"formula": "SrPb3F8", "space_group": "I4/mmm", "property": "effective masses", "method": {"name": "r²SCAN without spin–orbit coupling or phonons, as the bare bands' conductivity masses, averaged over each edge's carriers at 300 K", "program": "The DFT code and BoltzTraP2 26.3.1"}, "notes": ["A carrier's mass is the harmonic mean over directions.", "The distance to the next band is the least at one k-point, among the states within 0.1 eV of the edge.", "Spin–orbit coupling on its heavy atoms can change the masses markedly.", "Coordinates of k are in the reciprocal axes of the conventional cell.", "The remaining notes are on the crystal's structure and ground state.", "Without spin–orbit coupling, the gap in r²SCAN of a halide of Tl or Pb is typically about 10% too narrow.", "With spin–orbit coupling a gap in r²SCAN is usually too narrow, so it needn't be nearer the real one than the gap without."], "caution": "Some of these results are doubtful; see the notes after them.", "structure": {"cell": {"a": 5.889, "c": 11.777}, "sites": [["Sr", "2a", 0, 0, 0], ["Pb", "2b", 0, 0, 0.5], ["Pb", "4d", 0, 0.5, 0.25], ["F", "16m", 0.247, 0.247, 0.1235]], "relaxed_in": "r²SCAN", "starting_structure": "a calculated one from the Alexandria database"}, "values": {"electron_mass_mₑ": 1.7, "electron_masses_by_direction_mₑ": {"in the ab plane": 3.3, "along c": 0.85}, "electron_density_of_states_mass_mₑ": 4.1, "effective_density_of_conduction_states_at_300_K_per_cm3": 2.1e+20, "conduction_bottom_at": "near k = (0.27, 0, 1)", "distance_to_the_next_conduction_band_eV": 0.38, "hole_mass_mₑ": 5.2, "hole_masses_by_direction_mₑ": {"in the ab plane": 6.6, "along c": 3.7}, "hole_density_of_states_mass_mₑ": 10, "effective_density_of_valence_states_at_300_K_per_cm3": 8.3e+20, "valence_top_at": "Γ", "distance_to_the_next_valence_band_eV": 0.0}, "ground_state": {"method": "r²SCAN", "program": "dft", "energy_above_hull_meV_per_atom": 0, "magnetic_order": "none"}, "notes_on_the_results": {"on_the_method": {"known_error": "We have no test on bands as narrow as its holes', whose masses depend strongly on the functional, and whose real carriers often hop as small polarons."}}, "run_times": {"this_property": ["r²SCAN single point with band energies, 3 runs (12 atoms, 75 k-points): from 8 s (bands at 3 k-points) to 12 s (bands at 30 k-points) on 4 vCPUs (Intel Xeon), summing to 28 s.", "r²SCAN single point with band energies, 4 runs (12 atoms, 75 k-points): from 14 s (bands at 190 k-points) to 25 s (bands at 257 k-points) on 16 vCPUs, summing to 78 s.", "BoltzTraP2, band interpolation and Boltzmann transport (12 atoms, 6 bands, 440 irreducible k-points): 11 s on 4 vCPUs (Intel Xeon).", "Together these used 23 vCPU-minutes."]}}